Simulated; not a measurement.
{"formula": "Ag6(TeO6)(O2)", "space_group": "R-3", "property": "electric field gradients and quadrupole couplings", "method": {"name": "r²SCAN", "program": "dft", "known_error": "In our tests on 74 crystals, none a known magnet or with a U, 83 quadrupole couplings lay typically 10% from the measured ones, but small ones can be far off, and in four salts with nearly degenerate d orbitals Fe's Mössbauer splittings were mostly 1.6 to 3 times too large."}, "notes": ["The gradients are for atoms at rest. Vzz is the tensor's principal value of largest size. A coupling is the size of eQVzz/h, for the isotope's tabulated quadrupole moment Q (Stone, IAEA, INDC(NDS)-0833, 2021). A site's number counts its element's sites in the structure's order.", "Spin–orbit coupling is left out, which can move the gradients at and beside Te. In our tests it moved some heavy elements' by next to nothing, and Bi's in Bi₂Se₃ by over half.", "The gradients are those of the magnetic state, whose order, uneven filling of the orbitals or slight distortion can give a site a gradient or an asymmetry that the structure's symmetry forbids. Where it makes a site's atoms differ, the largest is given. An NQR line leaves out the hyperfine field of that order, which would split it.", "The remaining notes are on the crystal's structure and ground state.", "The ground state's band edges weren't searched for again with spin–orbit coupling, so its gap with that may be too wide. The ground state's two gaps alone don't show whether spin–orbit coupling has inverted the bands.", "Where the moments lie on non-metals, the gap in r²SCAN can be far narrower than a hybrid functional's.", "r²SCAN can choose the wrong magnetic order, or give one to a crystal that really has none."], "caution": "Some of these results are doubtful; see the notes after them.", "structure": {"cell": {"a": 8.895, "c": 9.121}, "sites": [["Ag", "18f", 0.0387, 0.2549, 0.6941], ["Te", "3a", 0, 0, 0], ["O", "6c", 0, 0, 0.4272], ["O", "18f", 0.0913, 0.2087, 0.1211]], "relaxed_in": "r²SCAN", "starting_structure": "a calculated one from the Alexandria database"}, "values": {"sites": {"Ag": {"Vzz_1e21_V_per_m2": -11.6, "asymmetry": 0.92}, "Te": {"Vzz_1e21_V_per_m2": 0.46, "asymmetry": 0.04}, "O1": {"Vzz_1e21_V_per_m2": 21.5, "asymmetry": 0.02, "Vzz_axis": "along c (towards a neighbouring O)", "isotope": "17O", "quadrupole_coupling_size_MHz": 13.3, "highest_NQR_line_MHz": 3.99}, "O2": {"Vzz_1e21_V_per_m2": 8.99, "asymmetry": 0.34, "Vzz_axis": "towards a neighbouring Te", "isotope": "17O", "quadrupole_coupling_size_MHz": 5.57, "highest_NQR_line_MHz": 1.63}}}, "ground_state": {"method": "r²SCAN", "program": "dft", "energy_above_hull_meV_per_atom": 42, "magnetic_order": "antiferromagnetic"}, "notes_on_the_results": {"notes": ["By Löwdin's projections, O1's p orbital along the axis of Vzz holds 1.11 electrons, and the two across it 1.68 each on average; O2's p orbital along the axis of Vzz holds 1.53 electrons, and the two across it 1.78 each on average. These counts move charge from anions to cations, so they compare only between sites with like neighbours, and to about 0.03 electron. In our tests such counts followed large changes of a gradient, but not always those of about 10%.", "Where the asymmetry is near 1, Vzz's sign and axis say little."]}, "run_times": {"this_property": ["r²SCAN single point with electric field gradients (30 atoms, 400 k-points, spin-polarised): 2.7 min on 16 vCPUs (AMD EPYC).", "r²SCAN single point (30 atoms, 400 k-points, spin-polarised): 4.2 min on 16 vCPUs (AMD EPYC).", "Together these used 1.8 vCPU-hours."]}}